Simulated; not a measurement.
{"series": "Ta(CH3O)3* → Ta(CH3O)2* + CH3O*, on the clean faces of conductors", "what_changes": "the face", "about": "These values are gathered from the members' own records, and the series may have further members that aren't given here. A pair of members is compared in the methods that have both. The methods disagree on it if two put it in opposite orders, each by more than any stated margin, and it's otherwise too close to tell if one is within that margin. Signs are counted likewise. A percentage is null where the mean size is within the margin. Agreement between methods doesn't show that they're right.", "quantities": [{"quantity": "the reaction's energy, in eV", "methods_and_checks": ["Plane-wave PAW DFT. rev-vdW-DF2 made the structures and vibrations, from starts that learned potentials proposed, and r²SCAN+rVV10, optB88-vdW and RPBE are single points on those structures. optB88-vdW is close kin to rev-vdW-DF2, so their agreement shows little, and RPBE has no dispersion, so it binds large fragments too weakly. A star marks what is adsorbed. Each fragment is alone in its cell on a clean face, where a film that grows is crowded and rough. Energies are electronic, with no zero-point energy unless they say so. Against 9 binding energies of H, O and small molecules on Ru, Rh and Ir, derived from measurements, the mean absolute error was 0.33 eV (29% of the mean size) in rev-vdW-DF2, 0.49 (43%) in r²SCAN+rVV10, 0.33 (29%) in optB88-vdW and 0.29 (25%) in RPBE. In rev-vdW-DF2, all of them were too strong. RPBE's error is mostly that of NH₃ and two alkanes, which it binds too weakly or not at all. In rev-vdW-DF2, 7 differences between them of over 0.2 eV (0.61 on average) were 25% off, and 100% had the right sign. So rev-vdW-DF2 missed our pass mark (0.2 eV and 25%, with differences under 50% off and 85% right in sign). Trends between faces are barely tested. No measured case had a halogen, a precursor or a large ligand, or was on Mo or a compound. In all 26 whole reactions that were checked against tabulated enthalpies (of metal halides, carbonyls and RuO₄), all four methods put the way from the gaseous precursor to the film too far uphill, by a mean 1.6 to 1.9 eV a molecule (47% to 57% of the mean size). Their spread doesn't show this error, and how it's shared among the steps is unknown."], "members": [{"member": "Al₃Ta(110)", "rev-vdW-DF2": 0.34, "r²SCAN+rVV10": 0.44, "optB88-vdW": 0.38, "RPBE": 0.09}, {"member": "TaSi₂(10-12)", "note": "Ta(CH3O)3* moves an atom of the slab by 0.99 Å, so it doesn't simply lie on the face as that was cut.", "rev-vdW-DF2": -0.31, "r²SCAN+rVV10": -0.33, "optB88-vdW": -0.24, "RPBE": -0.54}, {"member": "ε-TaN(10-11)", "rev-vdW-DF2": -0.47, "r²SCAN+rVV10": -0.5, "optB88-vdW": -0.39, "RPBE": -0.51}], "agreement": {"margin": 0.05, "all methods but RPBE": {"on_each_member's_sign": {"agree": 3, "disagree": 0}, "on_each_pair's_order": {"agree": 3, "disagree": 0}}, "all methods": {"on_each_member's_sign": {"agree": 3, "disagree": 0}, "on_each_pair's_order": {"agree": 2, "disagree": 0, "too_close_to_tell": 1}}, "r²SCAN+rVV10 against rev-vdW-DF2": {"on_each_member's_sign": {"agree": 3, "disagree": 0}, "on_each_pair's_order": {"agree": 3, "disagree": 0}, "mean_difference": 0.0167, "mean_absolute_difference_as_percent_of_the_mean_size": 13.4, "mean_absolute_difference_in_changes_between_members_as_percent_of_their_mean_size": 16.0}, "optB88-vdW against rev-vdW-DF2": {"on_each_member's_sign": {"agree": 3, "disagree": 0}, "on_each_pair's_order": {"agree": 3, "disagree": 0}, "mean_difference": 0.0633, "mean_absolute_difference_as_percent_of_the_mean_size": 17.0, "mean_absolute_difference_in_changes_between_members_as_percent_of_their_mean_size": 4.9}, "RPBE against rev-vdW-DF2": {"on_each_member's_sign": {"agree": 3, "disagree": 0}, "on_each_pair's_order": {"agree": 2, "disagree": 0, "too_close_to_tell": 1}, "mean_difference": -0.173, "mean_absolute_difference_as_percent_of_the_mean_size": 46.4, "mean_absolute_difference_in_changes_between_members_as_percent_of_their_mean_size": 25.9}}}, {"quantity": "the barrier, as the rise from the reactants to the highest of them, the top and the products, in eV", "methods_and_checks": ["Plane-wave PAW DFT. rev-vdW-DF2 made the structures and vibrations, from starts that learned potentials proposed, and r²SCAN+rVV10, optB88-vdW and RPBE are single points on those structures. optB88-vdW is close kin to rev-vdW-DF2, so their agreement shows little, and RPBE has no dispersion, so it binds large fragments too weakly. A star marks what is adsorbed. Each fragment is alone in its cell on a clean face, where a film that grows is crowded and rough. Energies are electronic, with no zero-point energy unless they say so. Against 15 barriers of small molecules on Ru, Rh, Ir and NiAl, derived from measurements (three are those of functionals that match molecular beams, one of them RPBE), the mean absolute error was 0.41 eV (46% of the mean size) in rev-vdW-DF2, 0.50 (55%) in r²SCAN+rVV10, 0.35 (39%) in optB88-vdW and 0.16 (18%) in RPBE. On average rev-vdW-DF2 put the 7 from the gas 0.56 eV (77%) too low, the 5 splittings on the surface 0.29 eV (31%) too low and the 3 recombinations 0.28 eV (22%) too high. In rev-vdW-DF2, 29 differences between them of over 0.2 eV (0.87 on average) were 58% off, and 86% had the right sign. So rev-vdW-DF2 missed our pass mark (0.2 eV and 25%, with differences under 50% off and 85% right in sign). RPBE met it. Trends between faces are barely tested. No measured case had a halogen, a precursor or a large ligand, or was on Mo or a silicide. In all 26 whole reactions that were checked against tabulated enthalpies (of metal halides, carbonyls and RuO₄), all four methods put the way from the gaseous precursor to the film too far uphill, by a mean 1.6 to 1.9 eV a molecule (47% to 57% of the mean size). Their spread doesn't show this error, and how it's shared among the steps is unknown."], "members": [{"member": "Al₃Ta(110)", "r²SCAN+rVV10": 0.87, "optB88-vdW": 0.72, "RPBE": 0.64}, {"member": "TaSi₂(10-12)", "note": "On the lowest proposed path DFT couldn't converge this step's saddle, so the barrier is only an estimate, which may be too high or too low. Ta(CH3O)3* moves an atom of the slab by 0.99 Å, so it doesn't simply lie on the face as that was cut. The top moves an atom of the slab by 1.18 Å, so it doesn't simply lie on the face as that was cut.", "rev-vdW-DF2": 0.63, "r²SCAN+rVV10": 0.76, "optB88-vdW": 0.63, "RPBE": 0.78}, {"member": "ε-TaN(10-11)", "rev-vdW-DF2": 0.55, "r²SCAN+rVV10": 0.52, "optB88-vdW": 0.61, "RPBE": 0.44}]}]}